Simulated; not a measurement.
{"formula": "In2GaCrO6", "space_group": "R3", "property": "magnetic ordering temperature, exchange couplings and magnons", "method": {"name": "r²SCAN+U (U = 1 eV on Cr) fit to collinear orders' energies, with a classical Monte Carlo", "program": "The DFT code and UppASD 6.0.2", "known_error": "On oxides and fluorides with a U it was mostly too low, and came within a quarter of the measured ordering temperature for 7 of 9 in our first test but only 1 of 11 in a second, where it gave 0.1 to 2 times the measured one, and it was far too high for a ferromagnetic iodide."}, "notes": ["These values belong to the calculated collinear order, which may well not be the real one, and another order would have others.", "The couplings are from the energies of collinear orders, with the relaxed crystal held. 18 runs were made, in cells of up to 40 atoms. The k-meshes have 24 to 49 points.", "The model leaves out anisotropy, which can hold a collinear order against a small gain.", "The Curie–Weiss temperature is much rougher than an ordering temperature, and can have the wrong sign where couplings compete.", "A coupling's neighbours are the number of such pairs that an atom of its first site has, on average.", "With the same couplings, quantum spins S would have mean-field and Curie–Weiss temperatures (S + 1)/S times as large as these classical ones.", "With a U the couplings and magnons may still be too strong. Classical spins order too low, which can hide that in the temperature.", "The remaining notes are on the crystal's structure and ground state.", "In our tests on oxides, the gap in r²SCAN with a U missed measured ones by 0.5 eV on average, and was about as often too wide as too narrow.", "r²SCAN+U can choose the wrong magnetic order, or give one to a crystal that really has none."], "caution": "Some of these results are doubtful; see the notes after them.", "values": {"curie_temperature_K": null, "mean_field_temperature_K": null, "curie_weiss_temperature_K": 3.8, "model_keeps_the_order": false, "magnon_bandwidth_meV": null, "mean_spins_with_what_they_induce_μB": {"Cr": 3.0}, "chief_couplings": [{"pair": "Cr–Cr", "distance_Å": 5.26, "neighbours": 6, "J_meV": -0.11}, {"pair": "Cr–Cr", "distance_Å": 5.51, "neighbours": 6, "J_meV": 0.28}, {"pair": "Cr–Cr", "distance_Å": 7.61, "neighbours": 6, "J_meV": 0.0}, {"pair": "Cr–Cr", "distance_Å": 9.1, "neighbours": 6, "J_meV": 0.0}, {"pair": "Cr–Cr", "distance_Å": 9.25, "neighbours": 6, "J_meV": 0.0}]}, "structure": {"cell": {"a": 5.255, "c": 13.786}, "sites": [["In", "3a", 0, 0, 0], ["In", "3a", 0, 0, 0.4978], ["Ga", "3a", 0, 0, 0.2161], ["Cr", "3a", 0, 0, 0.7119], ["O", "9b", 0.0552, 0.3496, 0.2835], ["O", "9b", 0.0565, 0.7057, 0.784]], "relaxed_in": "r²SCAN+U (U = 1 eV on Cr)", "starting_structure": "a calculated one from the Alexandria database"}, "ground_state": {"method": "r²SCAN+U", "program": "dft", "energy_above_hull_meV_per_atom": 45, "magnetic_order": "ferromagnetic", "kind_of_order_is_decided_in_this_method": false}, "notes_on_the_results": {"notes": ["They are fitted to E = −Σ J e·e over pairs of unit vectors, so a positive J favours parallel spins. There are 6 couplings, out to 9.2 Å, which take in those of longer bonds. Of the couplings, 1 is too small to tell from none, and taken as none. The fit misses the energies by 0.00 meV per spin, where those energies span 1.7 meV per spin.", "All of one atom's couplings add up to: Cr +0.98 meV.", "Cooled in UppASD, the model ends in a spiral or canted state, 0.03 meV per spin below this order. That gain is 6.2% of the cooled state's energy. In that state the Cr–Cr pairs at 5.26 Å that are parallel in this order have a mean cosine of +0.44, and the Cr–Cr pairs at 5.51 Å that are parallel in this order have a mean cosine of +0.79.", "In a classical Monte Carlo (UppASD) the cooled state orders at 1.7 K, against 4.0 K in mean field. Since that state isn't the collinear order that was calculated, neither of its temperatures is given as a value. In one direction the order has next to no stiffness, so the Monte Carlo's figure depends much on the shape of the sample that was simulated, and isn't given as a value.", "The remaining notes are on the crystal's structure and ground state.", "The magnetic order is undecided, since the lowest states are too close to rank with confidence.", "The gap depends on the order: in r²SCAN+U and on the same k-points, another state, with opposed spins and no net moment, has a gap that is 0.15 eV wider."]}, "run_times": {"this_property": ["r²SCAN+U single point, 2 runs (20 atoms, 49 k-points, spin-polarised): 16 s each on 4 vCPUs (AMD EPYC).", "r²SCAN+U single point, 16 runs (spin-polarised): from 13 s (20 atoms, 48 k-points) to 44 s (40 atoms, 24 k-points) on 16 vCPUs, summing to 6.6 min.", "UppASD, classical Heisenberg Monte Carlo temperature scan with the model's ground state (1 spin and 15 couplings per cell, supercells of some thousands of spins): 20 s on 16 vCPUs (Intel Xeon).", "Together these used 1.9 vCPU-hours."]}}